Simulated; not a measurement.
{"formula": "Sm2Zn6Ge3", "space_group": "P-62m", "property": "surface energy and work function", "of": {"face": "(1 0 -1 0)", "termination": "Ge, with Sm at 0.33 Å beneath it as cut"}, "method": {"name": "r²SCAN on a slab", "program": "our DFT code", "known_error": "In our r²SCAN tests, work functions were 0.2 eV too low on average and up to 0.7 (37 faces of 16 crystals), and five elements' mean surface energies within 21% of measurement; compounds' are untested."}, "notes": ["The surface stress is rough: in our test on one face of a metal, it went from 0.8 to 1.9 N/m with the mesh and the thickness.", "The cut breaks 19.6 Sm–Zn (3.21 to 3.38 Å), 13.1 Sm–Ge (3.10 Å) and 6.5 Zn–Ge (2.49 Å) bonds per nm², for the two new faces together.", "The slab is bare and stoichiometric. A learned potential (PET-OMat) chose its cut and starting positions, from which r²SCAN relaxed it. A reconstruction may have been missed, and no other thickness was tried.", "The remaining notes are on the crystal's structure and ground state.", "Sm is calculated as trivalent, with its 4f electrons held in the core, so their moment and levels are left out. Its PAW file is pslibrary's, regenerated with an added f projector that was set by agreement with VASP."], "values": {"surface_energy_J_per_m2": 1.18, "work_function_eV": 3.63, "tensile_surface_stress_averaged_over_directions_N_per_m": -0.1, "outer_atoms_move_out_from_slab_middle_A": {"Ge": 0.05}}, "structure": {"cell": {"a": 7.56, "c": 4.04}, "sites": [["Sm", "2c", "1/3", "2/3", 0], ["Zn", "3f", 0.1893, 0, 0], ["Zn", "3g", 0.7121, 0, 0.5], ["Ge", "3g", 0.3832, 0, 0.5]], "relaxed_in": "r²SCAN", "starting_structure": "a measured one from the Crystallography Open Database", "slab": {"atoms": 22, "thickness_A": 13.1, "surface_cell": {"a": 4.04, "b": 7.56, "gamma": 90.0}}}, "ground_state": {"method": "r²SCAN", "program": "our DFT code", "energy_above_hull_meV_per_atom": 0, "magnetic_order_without_4f_moments": "none"}, "notes_on_the_results": {"notes": ["Another cut of this face gives 1.27 J/m²."]}, "run_times": {"this_property": ["The learned potential PET-OMat, first guess at the structure, which DFT may not use (11 atoms): 8 s on 4 vCPUs (AMD EPYC).", "The learned potential PET-OMat, screening and relaxations of candidate slabs, 3 runs (at most 112 atoms): from 49 s (1 face) to 6.0 min (11 faces) on 16 vCPUs (AMD EPYC), summing to 7.7 min.", "Our DFT code, r²SCAN relaxation in a fixed cell, 5 runs (cell with vacuum): from 38 s (22 atoms, 45 k-points, 6 steps) to 15 min (88 atoms, 15 k-points, 11 steps) on 16 vCPUs, summing to 20 min.", "Our DFT code, r²SCAN single point, 8 runs: from 42 s (33 atoms, 64 k-points, cell with vacuum) to 8.7 min (88 atoms, 28 k-points, cell with vacuum) on 16 vCPUs, summing to 17 min.", "Our DFT code, r²SCAN single point, 2 runs (11 atoms): 39 s (1,088 k-points) and 1.8 min (1,120 k-points) on 4 vCPUs (Intel Xeon).", "Together these used 12 vCPU-hours.", "These runs were for 5 cuts of its faces together."]}}